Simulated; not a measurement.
{"formula": "Sr2Bi2O2S3", "space_group": "C2/m", "property": "Seebeck coefficient against doping and temperature", "of": {"carriers": "holes"}, "method": {"name": "Boltzmann equation at a constant relaxation time, on HSE06's bands with spin–orbit coupling, as our own script fitted them to its levels and r²SCAN's", "program": "The DFT code and BoltzTraP2 26.3.1", "known_error": "In our only tests with gaps over 1 eV in r²SCAN, on three oxides and TiCoSb, whose gaps reach 2.2 eV, it fell short of all 14 measured coefficients, typically by a third."}, "notes": ["BoltzTraP2 interpolated the bands from 433 k-points that symmetry leaves distinct, and misses further points near the edges by about 1 meV.", "Each mass is that of one parabolic band with as many holes and the same conductivity or Seebeck coefficient.", "The values without an axis are for grains of all orientations side by side. In so low a symmetry the axes are the conductivity's principal ones, which are found anew at each doping and temperature.", "While one sign of carrier conducts, the coefficient depends on how the relaxation time changes with energy, and not on its length. The second set of values has scattering in proportion to the density of states, which in doped crystals missed measurements by more, nearly always falling short, and sometimes had the wrong sign.", "Doping only moves the Fermi level in the static crystal's bands, which is crude at 10²¹ per cm³. Phonon drag and polarons are left out, and whether the crystal can be so doped or so heated isn't calculated.", "The remaining notes are on the crystal's structure and ground state.", "Without spin–orbit coupling, the gap in r²SCAN of a compound of Pb, Bi or Po can be far wider than the real one, as it is in PbTe and Bi₂Te₃.", "With spin–orbit coupling a gap in r²SCAN is usually too narrow, so it needn't be nearer the real one than the gap without."], "caution": "Some of these results are doubtful; see the notes after them.", "structure": {"cell": {"a": 13.143, "b": 3.981, "c": 9.514, "beta": 124.19}, "sites": [["Sr", "4i", 0.0981, 0, 0.3913], ["Bi", "4i", 0.3079, 0, 0.8642], ["O", "4i", 0.313, 0, 0.6509], ["S", "2a", 0, 0, 0], ["S", "4i", 0.3705, 0, 0.2865]], "relaxed_in": "r²SCAN", "starting_structure": "a calculated one, made by putting other elements into a structure from the Materials Project or the Crystallography Open Database and relaxing it with the learned potential PET-OMat"}, "values": {"net_doping_per_cm3": [1e+18, 1e+19, 1e+20, 1e+21], "seebeck_coefficient_microvolt_per_K": {"300 K": [436, 243, 97, 38], "600 K": [550, 355, 184, 71], "900 K": [626, 429, 244, 97]}, "seebeck_coefficient_with_scattering_by_density_of_states_microvolt_per_K": {"300 K": [382, 193, 44, 9], "600 K": [470, 275, 99, 26], "900 K": [530, 334, 150, 43]}, "seebeck_coefficient_by_axis_microvolt_per_K": {"best conducting": {"300 K": [431, 239, 92, 38], "600 K": [543, 347, 177, 72], "900 K": [619, 422, 238, 97]}, "second": {"300 K": [448, 255, 106, 38], "600 K": [566, 370, 196, 71], "900 K": [638, 441, 253, 97]}, "third": {"300 K": [430, 238, 94, 40], "600 K": [546, 351, 182, 71], "900 K": [624, 427, 243, 95]}}, "conductivity_over_relaxation_time_1e18_per_ohm_m_s": {"300 K": [0.055, 0.55, 5.2, 44], "600 K": [0.052, 0.52, 5.1, 42], "900 K": [0.049, 0.49, 4.8, 40]}, "conductivity_over_relaxation_time_by_axis_1e18_per_ohm_m_s": {"best conducting": {"300 K": [0.1, 0.99, 9.0, 69], "600 K": [0.091, 0.9, 8.5, 67], "900 K": [0.082, 0.82, 7.9, 63]}, "second": {"300 K": [0.046, 0.47, 5.0, 49], "600 K": [0.049, 0.49, 5.1, 46], "900 K": [0.049, 0.49, 4.9, 43]}, "third": {"300 K": [0.019, 0.18, 1.7, 14], "600 K": [0.017, 0.17, 1.6, 14], "900 K": [0.016, 0.16, 1.5, 13]}}, "undoped_seebeck_coefficient_microvolt_per_K": {"900 K": 130}, "undoped_seebeck_coefficient_with_scattering_by_density_of_states_microvolt_per_K": {"900 K": 500}, "undoped_seebeck_coefficient_by_axis_microvolt_per_K": {"best conducting": {"900 K": -414}, "second": {"900 K": 888}, "third": {"900 K": 936}}, "undoped_conductivity_over_relaxation_time_1e18_per_ohm_m_s": {"900 K": 0.00038}, "undoped_conductivity_over_relaxation_time_by_axis_1e18_per_ohm_m_s": {"best conducting": {"900 K": 0.00066}, "second": {"900 K": 0.0004}, "third": {"900 K": 7.5e-05}}, "undoped_carriers_of_each_sign_per_cm3": {"900 K": 4400000000000000.0}, "fermi_level_below_the_valence_band_top_eV": {"300 K": [-0.07, 0.0, 0.11, 0.36], "600 K": [-0.19, -0.07, 0.08, 0.34], "900 K": [-0.35, -0.17, 0.03, 0.33]}, "conductivity_mass_in_electron_masses": {"300 K": [0.51, 0.51, 0.54, 0.64], "600 K": [0.54, 0.54, 0.56, 0.67], "900 K": [0.57, 0.58, 0.59, 0.71]}, "seebeck_mass_in_electron_masses": {"300 K": [0.64, 0.64, 0.75, 1.3], "600 K": [0.78, 0.79, 0.9, 1.2], "900 K": [0.93, 0.94, 1.0, 1.2]}, "highest_power_factor_over_relaxation_time_1e10_W_per_m_K2_s": {"300 K": 7.7, "600 K": 24, "900 K": 42}, "doping_at_that_power_factor_per_cm3": {"300 K": 4e+20, "600 K": 5e+20, "900 K": 5e+20}, "seebeck_coefficient_at_that_power_factor_microvolt_per_K": {"300 K": 61, "600 K": 102, "900 K": 133}, "with_a_coefficient_of_at_least_100_microvolt_per_K": {"highest_power_factor_over_relaxation_time_1e10_W_per_m_K2_s": {"300 K": 4.8}, "doping_at_that_power_factor_per_cm3": {"300 K": 9e+19}, "seebeck_coefficient_at_that_power_factor_microvolt_per_K": {"300 K": 101}}, "gap_of_these_bands_eV": 1.61}, "ground_state": {"method": "r²SCAN", "program": "dft", "energy_above_hull_meV_per_atom": 0, "magnetic_order": "none"}, "notes_on_the_results": {"notes": ["The bands are r²SCAN's, corrected by a fit to HSE06's own levels at 53 k-points. Near the edges the fit misses a point that is left out of it by about 1 meV, on average.", "The bands have a gap of 1.61 eV, against a gap of 1.32 eV in r²SCAN with spin–orbit coupling.", "Within 0.3 eV of their top, the valence bands have maxima at the zone-boundary point k = (1, 0, 0) (one valley) and at a point near k = (0.01, 0.24, 0.49) (2 valleys, 0.16 eV lower). Here k is in the reciprocal axes of the conventional cell. Valleys with a barrier of under 15 meV between them count as one.", "The undoped values hang on the gap, and the coefficient above all on the assumption that electrons and holes have the same relaxation time. At 900 K they hold only for a perfect crystal, since a real one's defects can outnumber so few carriers. At 900 K the coefficient can be tens of μV/K off, since the sums count no state over 18 kT from the Fermi level. At 300 and 600 K the gap is too wide for the sums to give them.", "The highest power factor is sought among the dopings of 10¹⁷ to 10²¹ per cm³ that give the coefficient the carriers' own sign, and leave the Fermi level within 0.5 eV of the gap. At 300 K its coefficient is under 100 μV/K in size, so the carriers' own conduction of heat would leave a poor thermoelectric."]}, "run_times": {"this_property": ["r²SCAN+SOC single point with band energies, 7 runs (9 atoms, 48 k-points): from 10 s (bands at 7 k-points) to 32 s (bands at 117 k-points) on 16 vCPUs (AMD EPYC), summing to 2.3 min.", "Gaussian-process model of a hybrid's correction to the bands, 3 runs: 1 s each on 4 vCPUs (Intel Xeon), summing to 3 s.", "HSE06+SOC single point with band energies, 2 runs (9 atoms, 24 k-points, light settings): 73 s (bands at 18 k-points) and 1.7 min (bands at 23 k-points) on 16 vCPUs (AMD EPYC).", "BoltzTraP2, band interpolation and Boltzmann transport (9 atoms, 4 bands, 433 irreducible k-points): 4 s on 4 vCPUs (Intel Xeon).", "BoltzTraP2, band interpolation and search for valleys (9 atoms, 4 bands, 433 irreducible k-points): 3 s on 4 vCPUs (Intel Xeon).", "Together these used 84 vCPU-minutes."]}}